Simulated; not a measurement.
{"formula": "Ba2Sc2Bi2S", "space_group": "I4/mmm", "property": "magnetic ordering temperature, exchange couplings and magnons", "method": {"name": "r²SCAN linear response, with a classical Monte Carlo", "program": "The DFT code and UppASD 6.0.2"}, "notes": ["The spins are turned slightly, with all the electrons free to relax, and the energy is mapped on E = −Σ J e·e over pairs of unit vectors, so a positive J favours parallel spins.", "The Curie–Weiss temperature is much rougher than an ordering temperature, and can have the wrong sign where couplings compete.", "A coupling's neighbours are the number of such pairs that an atom of its first site has, on average.", "The values leave out spin–orbit coupling."], "caution": "Some of these results are doubtful; see the notes after them.", "values": {"curie_temperature_K": 114, "mean_field_temperature_K": 136, "curie_weiss_temperature_K": 136, "model_keeps_the_order": true, "magnon_bandwidth_meV": 137, "mean_spins_with_what_they_induce_μB": {"Sc": 0.65}, "chief_couplings": [{"pair": "Sc–Sc", "distance_Å": 3.5, "neighbours": 4, "J_meV": 2.67}, {"pair": "Sc–Sc", "distance_Å": 4.95, "neighbours": 2, "J_meV": 1.43}, {"pair": "Sc–Sc", "distance_Å": 4.95, "neighbours": 2, "J_meV": 0.86}, {"pair": "Sc–Sc", "distance_Å": 7.0, "neighbours": 4, "J_meV": 2.49}, {"pair": "Sc–Sc", "distance_Å": 7.82, "neighbours": 8, "J_meV": 0.93}, {"pair": "Sc–Sc", "distance_Å": 9.9, "neighbours": 2, "J_meV": 1.91}, {"pair": "Sc–Sc", "distance_Å": 9.9, "neighbours": 2, "J_meV": 0.65}, {"pair": "Sc–Sc", "distance_Å": 10.21, "neighbours": 8, "J_meV": 0.19}, {"pair": "Sc–Sc", "distance_Å": 10.5, "neighbours": 4, "J_meV": -0.81}, {"pair": "Sc–Sc", "distance_Å": 11.06, "neighbours": 8, "J_meV": -0.46}]}, "structure": {"cell": {"a": 4.948, "c": 17.868}, "sites": [["Ba", "4e", 0, 0, 0.1732], ["Sc", "4c", 0, 0.5, 0], ["Bi", "4e", 0, 0, 0.383], ["S", "2a", 0, 0, 0]], "relaxed_in": "r²SCAN+rVV10", "starting_structure": "a calculated one from the Alexandria database"}, "ground_state": {"method": "r²SCAN+rVV10", "program": "dft", "energy_above_hull_meV_per_atom": 21, "magnetic_order": "ferromagnetic", "kind_of_order_is_decided_in_this_method": false}, "notes_on_the_results": {"notes": ["No d or f shell in it has a moment of over 0.25 μB, so the model takes the atoms with the largest moments for its spins. Such moments needn't act as rigid spins, so its temperatures may be far off.", "In this calculation it is a metal. The moment on Ba (0.22 μB) counts as induced, and not as a spin. Induced moments are by Hirshfeld's partitioning.", "All of one atom's couplings add up to: Sc +35.0 meV. The model fades them out between 12 and 24 Å, and each sum is of the faded ones, though the chief couplings are given whole.", "In the model this order is stable against every small turn, so no spiral, canting or other order lies lower.", "Moments this small change their size as they turn, which the model leaves out, so the temperatures may be wrong by a factor of two or more.", "The magnons are from linear spin-wave theory without anisotropy, and the stiffness D of ħω = Dq² is 772 meV Å², the geometric mean of three principal values that run from 460 to 1000. That is an exchange stiffness A of 1.8 pJ/m. But the long waves depend too much on distant couplings for that to be given as a value. The higher magnons would be broadened by the electrons' spin flips. The model holds these small moments at a fixed size, so its magnons may be far off.", "The response is on a k-mesh of 512 points, with a smearing of 0.1 eV.", "A metal's distant couplings converge slowly. In our test on 142 metals of up to 16 atoms, by the force theorem, a k-mesh 1.5 times as fine, with the couplings faded out by 36 Å, changed the mean-field temperature by a median 1%. It changed those stiffnesses and magnon speeds that we would give as values by a median 3%, and one in ten by over 14%, and it reversed the order's stability against small turns in 9 of the metals.", "The remaining notes are on the crystal's structure and ground state.", "The magnetic order is undecided, since the lowest states are too close to rank with confidence. DFT often gives a metal weak moments that the real one lacks, so this one's may not be real."]}, "run_times": {"this_property": ["r²SCAN single point (7 atoms, 64 k-points, spin-polarised, light settings): 8 s on 4 vCPUs (AMD EPYC).", "r²SCAN single point with exchange couplings (7 atoms, 512 k-points, spin-polarised): 6.4 min on 8 vCPUs (Intel Xeon).", "UppASD, classical Heisenberg Monte Carlo temperature scan with the model's ground state and spin waves (2 spins and 540 couplings per cell, supercells of some thousands of spins): 4.0 min on 2 vCPUs (Intel Xeon).", "Together these used 60 vCPU-minutes."]}}